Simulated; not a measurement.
{"formula": "RuO3", "space_group": "P6_322", "property": "magnetic ground state among collinear orders", "method": {"name": "r²SCAN", "program": "dft", "known_error": "On oxides and halides that come out as metals without a U in our tests, it told rightly whether a magnet has a net moment or is an antiferromagnet in 25 of 44, and gave moments to 32 of 38 that have no magnetic order. Its competing phases and elements may have used one too. Put on one zero, their energies agreed within 0.13 meV per atom in nine of ten, but about one magnetic run in fifty ended in another state."}, "values": {"magnetic_order": "none", "kind_of_order_is_decided_in_this_method": true, "net_moment_μB_per_formula_unit": 0.0}, "structure": {"cell": {"a": 4.721, "c": 4.34}, "sites": [["Ru", "2c", "1/3", "2/3", 0.25], ["O", "6g", 0.35, 0, 0]], "relaxed_in": "r²SCAN", "starting_structure": "a calculated one from the Alexandria database"}, "ground_state": {"method": "r²SCAN", "program": "dft", "energy_above_hull_meV_per_atom": 79}, "notes_on_the_results": {"notes": ["No lower state came from starting with parallel or opposed spins."]}}